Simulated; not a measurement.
{"formula": "WNi5Cu2", "space_group": "I4/mmm", "property": "orbital make-up of the electronic states", "method": {"name": "r²SCAN, with Löwdin's projections of the states", "program": "our DFT code", "known_error": "In our tests on 61 crystals, our DFT code and VASP agreed within 0.05 eV on a centre and 1 point on a share nine times in ten, but another choice of orbitals often changes a share by 10 to 60% of itself, and typically moves a centre by 0.1 eV, or by 0.3 for an early metal's d and 0.7 for a metal's p."}, "notes": ["Our DFT code projects the states on free atoms' orbitals, made orthogonal by Löwdin's method, and our own script averages over energy, so counts and shares are approximate.", "A shell's centre is the mean energy of the middle 80% of its filled states, over all its element's atoms, and its marks are the means around their 10% and 90% points. Its count includes its share of the bonds, so a formally empty shell has one too.", "Energies are from the Fermi level, and states are counted down to −12 eV, or −17 for W 5d. A shell may have gaps between its marks, so its centre is a mean and needn't be a level. Weight in a distant band can pull a mark far out, and the centre too.", "Densities of states are of both spins, and are converged to about 5%, except beside narrow peaks and in dips. Those at the Fermi level are averaged over about 0.1 eV, so beside a steep edge they take in its tail.", "The rest of the states lies in shells that aren't named, such as most elements' outer s, or in no orbital, as between the atoms. Most metals' empty p shells aren't projected on, so their neighbours' counts and shares take in part of that weight.", "These states are calculated without spin–orbit coupling, which would split W 5d."], "structure": {"cell": {"a": 3.595, "c": 13.966}, "sites": [["W", "2a", 0, 0, 0], ["Ni", "2b", 0, 0, 0.5], ["Ni", "8g", 0, 0.5, 0.1242], ["Cu", "4e", 0, 0, 0.2528]], "relaxed_in": "r²SCAN", "starting_structure": "a calculated one from the Alexandria database"}, "values": {"filled_shells": {"W 5d": {"electrons_per_atom": 5.0, "centre_eV": -3.93, "lower_mark_eV": -5.7, "upper_mark_eV": -1.3}, "Ni 3d": {"electrons_per_atom": 8.8, "centre_eV": -2.19, "lower_mark_eV": -4.3, "upper_mark_eV": -0.7}, "Cu 3d": {"electrons_per_atom": 9.8, "centre_eV": -2.82, "lower_mark_eV": -4.3, "upper_mark_eV": -1.2}}, "states_at_the_fermi_level_per_eV_per_atom": 0.84, "mean_states_per_eV_per_atom_in_ranges_from_the_fermi_level": {"−1.5 to 0 eV": 1.57, "−0.3 to 0 eV": 0.57, "0 to 0.3 eV": 0.67, "0 to 1.5 eV": 0.63}, "shares_at_the_fermi_level_percent": {"Ni 3d": 54, "W 5d": 14, "Cu 3d": 9, "the rest": 22}, "states_at_the_fermi_level_per_eV_per_atom_of_its_element": {"W 5d": 0.96, "Ni 3d": 0.72, "Cu 3d": 0.3}}, "ground_state": {"method": "r²SCAN", "program": "our DFT code", "energy_above_hull_meV_per_atom": 29, "magnetic_order": "none"}, "notes_on_the_results": {"notes": ["Within 1.5 eV of the Fermi level the density of states, per eV and atom and averaged over about 0.1 eV, is highest (2.32) at −1.45 eV. Within 1.5 eV of the Fermi level it is lowest (0.40) at +0.35 eV."]}, "run_times": {"this_property": ["Our DFT code, r²SCAN single point with density of states (8 atoms, 10×10×10 k-mesh, 19×19×19 k-mesh for the density of states): 25 s on 16 vCPUs (AMD EPYC)."]}}